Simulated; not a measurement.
{"formula": "AlV4S8", "space_group": "F-43m", "property": "the band gap in LAK, TASK, mTASK or HLE17, semilocal stand-ins for a hybrid", "method": {"name": "a meta-GGA made for gaps, starting from the crystal as relaxed in r²SCAN", "program": "VASP 6.6.1", "settings": {"functional": "mTASK"}, "run_in": "mTASK", "in_general": "Each meta-GGA is self-consistent on the ground state's structure and magnetic order, without spin–orbit coupling. Against measured gaps, our mean signed errors for s–p semiconductors and for insulators over 4.5 eV were: TASK +0.1 and −0.5 eV, mTASK +0.4 and +0.5, LAK −0.2 and −2.4, HLE17 −0.3 and −1.7, and r²SCAN −0.6 and −2.5. All were low for oxides with empty d shells, and TASK averaged −0.7 in oxides and fluorides. VASP gives the levels, and our own scripts find the band edges. Any check in GPAW calls Libxc through a wrapper of our own for LAK and HLE17, and makes some of its PAW files afresh.", "caveats": ["The ground state's runs didn't search the filling of the open d or f shell, so a state of lower energy, perhaps with a gap, may have been missed."]}, "values": {"band_gap_in_mTASK_in_eV": 0, "excess_of_the_least_direct_gap_over_the_band_gap_in_mTASK_in_eV": null}, "structure": {"cell": {"a": 9.701}, "sites": [["Al", "4a", 0, 0, 0], ["V", "16e", 0.3939, 0.3939, 0.3939], ["S", "16e", 0.1346, 0.1346, 0.1346], ["S", "16e", 0.6284, 0.6284, 0.6284]], "relaxed_in": "r²SCAN", "starting_structure": "a calculated one from the Materials Project"}, "notes_on_the_results": {"notes": ["Band gap in mTASK, by VASP, on the structure and in the magnetic order that r²SCAN gave: none, as the valence and conduction bands overlap, by at least 0.06 eV. It is a half-metal, with a gap of 1.89 eV in the minority spin. It keeps the ground state's symmetry and order of moments, so a gapped state with the orbitals or the charges ordered otherwise would be missed.", "Band gap in r²SCAN itself, by our DFT code in the ground state: none, as the valence and conduction bands overlap, by at least 0.33 eV.", "Moments within atomic spheres in mTASK: V 1.75 μB (r²SCAN has 1.15), S 0.17 μB (r²SCAN has 0.07)."]}, "run_times": {"this_calculation": ["VASP, mTASK ground state and band-edge search, including its r²SCAN start (13 atoms, 5×5×5 k-mesh, spin-polarised): 33 min on 16 vCPUs (AMD EPYC)."]}}